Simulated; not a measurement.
{"formula": "CrH", "space_group": "P6_3/mmc", "property": "the elastic constants, and the bulk, shear and Young's moduli", "method": {"name": "small strains, starting from the crystal as relaxed in AM05", "program": "VASP 6.6.1", "run_in": "AM05", "as_run": ["VASP strained the relaxed crystal, in AM05."], "in_general": "The cell is strained slightly along each independent direction, its atoms are relaxed, and the elastic constants are read from the stresses, in the ground state's own method and magnetic order. The moduli are Hill's means for a dense polycrystal at 0 K. They say how a perfect crystal gives at first, and nothing of when it yields or breaks. Our DFT code, VASP or ABINIT gives the forces and stresses, and our own scripts fit the constants to them. Outside our DFT code they also relax the atoms, and they correct VASP's stress for its cutoff."}, "notes": ["VASP strained the relaxed crystal, in AM05."], "values": {"bulk_modulus_in_GPa": 270, "shear_modulus_in_GPa": 177, "Young's_modulus_in_GPa": 436}, "structure": {"cell": {"a": 2.643, "c": 4.294}, "sites": [["Cr", "2c", "1/3", "2/3", 0.25], ["H", "2a", 0, 0, 0]], "relaxed_in": "AM05", "starting_structure": "a calculated one from the Alexandria database"}, "notes_on_the_results": {"notes": ["Elastic constants in GPa (atoms relaxed under strains of about 2%, x along a and y in the plane of a and b): C₁₁ = 473, C₁₂ = 179, C₁₃ = 153, C₃₃ = 513, C₄₄ = 213.", "A polycrystal, by Hill's mean: bulk modulus 270 GPa, shear modulus 177 GPa, Young's modulus 436 GPa, Poisson's ratio 0.23."]}, "run_times": {"this_calculation": ["The learned potential PET-OMat, finite-difference Hessian to precondition DFT's relaxation, 4 runs (4 atoms): 1 to 8 s each on 4 vCPUs (Intel Xeon), summing to 18 s.", "VASP, AM05 relaxation in a fixed cell for the elastic constants, 4 runs (4 atoms, 13,328 k-points): from 41 s (1 step) to 14 min (3 steps) on 16 vCPUs (AMD EPYC), summing to 28 min.", "Together these used 7.5 vCPU-hours."]}}